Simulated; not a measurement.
{"formula": "Fe3Si", "space_group": "Pm-3m", "property": "orbital make-up of the electronic states", "method": {"name": "r²SCAN, with Löwdin's projections of the states", "program": "our DFT code", "known_error": "In our tests on 61 crystals, our DFT code and VASP agreed within 0.05 eV on a centre and 1 point on a share nine times in ten, but another choice of orbitals often changes a share by 10 to 60% of itself, and typically moves a centre by 0.1 eV, or by 0.3 for an early metal's d and 0.7 for a metal's p."}, "notes": ["Our DFT code projects the states on free atoms' orbitals, made orthogonal by Löwdin's method, and our own script averages over energy, so counts and shares are approximate.", "A shell's centre is the mean energy of the middle 80% of its filled states, over all its element's atoms, and its marks are the means around their 10% and 90% points. Its count includes its share of the bonds, so a formally empty shell has one too.", "Energies are from the Fermi level, and states are counted down to −12 eV, or −17 for Si 3p. A shell may have gaps between its marks, so its centre is a mean and needn't be a level. Weight in a distant band can pull a mark far out, and the centre too.", "Densities of states are of both spins, and are converged to about 5%, except beside narrow peaks and in dips. Those at the Fermi level are averaged over about 0.1 eV, so beside a steep edge they take in its tail.", "The rest of the states lies in shells that aren't named, such as most elements' outer s, or in no orbital, as between the atoms. Most metals' empty p shells aren't projected on, so their neighbours' counts and shares take in part of that weight.", "The remaining notes are on the crystal's structure and ground state.", "r²SCAN puts the magnetic metals Cr, Fe and Co too low in energy beside many of their compounds, so one that has been made can seem unstable, most of all where that element is among its competing phases.", "r²SCAN can give a metal moments that are too large, or that the real one lacks, and can choose the wrong order."], "structure": {"cell": {"a": 3.597}, "sites": [["Fe", "3c", 0, 0.5, 0.5], ["Si", "1a", 0, 0, 0]], "relaxed_in": "r²SCAN", "starting_structure": "a calculated one from the Open Quantum Materials Database"}, "values": {"filled_shells": {"Fe 3d": {"electrons_per_atom": 6.8, "centre_eV": -2.99, "lower_mark_eV": -5.2, "upper_mark_eV": -1.1}, "Si 3p": {"electrons_per_atom": 3.3, "centre_eV": -4.75, "lower_mark_eV": -7.2, "upper_mark_eV": -1.4}}, "states_at_the_fermi_level_per_eV_per_atom": 0.48, "mean_states_per_eV_per_atom_in_ranges_from_the_fermi_level": {"−1.5 to 0 eV": 0.69, "−0.3 to 0 eV": 0.46, "0 to 0.3 eV": 0.54, "0 to 1.5 eV": 0.87}, "shares_at_the_fermi_level_percent": {"Fe 3d": 73, "Si 3p": 16, "the rest": 10}, "states_at_the_fermi_level_per_eV_per_atom_of_its_element": {"Fe 3d": 0.47, "Si 3p": 0.31}}, "ground_state": {"method": "r²SCAN", "program": "our DFT code", "energy_above_hull_meV_per_atom": 14, "magnetic_order": "ferromagnetic"}, "notes_on_the_results": {"notes": ["Within 1.5 eV of the Fermi level the density of states, per eV and atom and averaged over about 0.1 eV, is highest (1.34) at +1.15 eV. Within 1.5 eV of the Fermi level it is lowest (0.35) at −0.50 eV.", "The remaining notes are on the crystal's structure and ground state.", "The crystal lies 14 meV per atom above another structure of this formula, one from our own calculations in space group Pm-3n."]}, "run_times": {"this_property": ["Our DFT code, r²SCAN single point with density of states (4 atoms, 10×10×10 k-mesh, 18×18×18 k-mesh for the density of states, spin-polarised): 21 s on 4 vCPUs (AMD EPYC)."]}}